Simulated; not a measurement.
{"material": "P6₃/mmc Hf(0001) on I4/mmm Pa(110)", "family": "joints between two conductors", "design": {"substrate": "Pa", "film": "Hf", "fit": 1}, "method": "One abrupt interface between two stoichiometric slabs in vacuum, at 0 K, with the film strained to the substrate. Indices are on the axes of each space group's standard setting. Each crystal was relaxed beforehand in r²SCAN+rVV10 in VASP. The learned potential PET-MAD ranked its faces and endings, and with D3 chose the arrangement, and but for magnetic metals and some other magnets set the film's thinning and inner displacements and each slab's far face, which DFT holds as they are. r²SCAN+rVV10 in our DFT code (PAW, 480 eV, dipole correction) relaxed up to 6 Å on each side of the interface, and the same atoms of each slab alone, for up to three pairs of endings. The values are those of the pair with the highest work of separation less the cost of its two cuts, which is the potential's less what the bare slabs gain in DFT.", "check_against_measurements": {"summary": "The works were compared with published values for 30 pairs. The 6 pairs of solid elements, whose values rest on estimated surface energies, were 0.27 J/m² off (root mean square), but the 24 of a metal on a carbide, nitride or boride, mostly measured as liquid drops and then raised by 28% (the median by which the solid metals' calculated surface energies exceed their liquids' measured surface tensions), were 1.3 J/m² too high on average, and their differences hardly beat predicting none (1.15 against 1.26 J/m²). The work functions of 41 faces, nearly all of elements, were 0.31 eV off, and 0.11 eV too low on average. Works between other compounds, and the distance, are unchecked. About a fifth of the library was added after this comparison: most of its magnets, ordered alloys and semimetals, every crystal of over 24 atoms, and those with Pr, Nd or a noble gas.", "properties": {"work of separation": {"bar": "missed, with an error in a change of 1.18 J/m², against a bar of 0.45 and 1.44 for predicting no change", "least_change_taken_as_resolved": "1.45 J/m²"}, "contact potential": {"bar": "missed, with an error in a change of 0.41 eV, against a bar of 0.30 and 0.82 for predicting no change", "least_change_taken_as_resolved": "0.45 eV"}}}, "warnings": ["Nothing tests how far the two crystals would react in time, or whether this interface could be grown. Other faces, endings or oxygen contents can give very different values."], "substrate": {"formula": "Pa", "space_group": "I4/mmm", "lattice_lengths_A": [3.911, 3.911, 3.18], "face": "(110)", "cells_in_the_ending": 1, "outer_planes_before_relaxing": "Pa, Pa at 2.8 Å", "bare_work_function_eV": 3.66}, "film": {"formula": "Hf", "space_group": "P6_3/mmc", "lattice_lengths_A": [3.183, 3.183, 5.022], "face": "(0001)", "cells_in_the_ending": 1, "outer_planes_before_relaxing": "Hf, Hf at 2.5 Å", "note": "The lattice lengths are the unstrained crystal's, and the bare levels the strained film's.", "bare_work_function_eV": 4.62}, "fit": "1 cell of Hf(0001) on 1 of Pa(110), with [2-1-10] along [001], in 8.8 Å² and 10 atoms; the film is strained by +0.3% and −0.1% in the plane and +0.0% along its normal", "values": {"work_of_separation_J_per_m2": 3.76, "shortest_distance_across_A": 3.2, "contact_potential_eV": 0.95}, "standard_errors": {}, "definitions": {"work_of_separation_J_per_m2": "The energy to part the interface into two relaxed slabs, with the film still strained.", "shortest_distance_across_A": "The shortest distance between an atom of the substrate and one of the film.", "contact_potential_eV": "The film's work function less the substrate's, on the bare faces that join."}, "search": ["the learned potential PET-MAD, with D3's dispersion, relaxed 32 placings, and has a work of separation of 3.84 J/m² for this one", "Hf ends, before relaxing and in one cell of its face, in Hf, Hf at 2.5 Å"], "other_endings": [], "bonding": "shortest distance across 3.20 Å (Hf–Pa, the film's atom first); contacts within 1.17 times their covalent radii and 0.7 Å of both atoms' shortest: Hf–Pa 34.1 per nm² at 3.20–3.32 Å", "structure": {"cell_A": [[3.18, 0.0, 0.0], [1.59, 2.766, 0.0], [0.0, 0.0, 38.4]], "symbols": "Pa Pa Pa Pa Pa Hf Hf Hf Hf Hf", "substrate_atoms": 5, "positions_from_the_learned_potential_A": [[1.59, 2.76, 7.33], [3.18, 2.76, 10.09], [1.59, 2.77, 12.85], [2.73, 2.75, 15.61], [1.66, 2.74, 18.3], [3.06, 1.91, 31.07], [3.06, 0.07, 28.65], [3.06, 1.91, 26.09], [3.06, 0.07, 23.56], [3.06, 1.91, 21.05]], "relaxed_positions_A": [[1.59, 2.76, 7.33], [3.18, 2.76, 10.09], [1.59, 2.77, 12.85], [3.17, 2.54, 15.65], [1.58, 2.74, 18.36], [3.12, 1.92, 31.02], [3.12, 0.08, 28.6], [3.12, 1.92, 26.04], [3.12, 0.08, 23.56], [3.11, 1.93, 21.05]], "largest_force_eV_per_A": 0.033}, "run_times": ["structure search with the learned potential PET-MAD and D3 (10 atoms): 58 s on 16 vCPUs (Intel Xeon).", "r²SCAN+rVV10 relaxation of a slab in our DFT code, 2 runs (5 to 10 atoms): 104 to 265 s each on 16 vCPUs (Intel Xeon).", "r²SCAN+rVV10 single point of a slab in our DFT code, 2 runs (5 to 10 atoms): 33 to 123 s each on 16 vCPUs (Intel Xeon).", "r²SCAN+rVV10 relaxation of a slab in our DFT code (5 atoms): 23 s on 16 vCPUs (Intel Xeon).", "r²SCAN+rVV10 single point of a slab in our DFT code (5 atoms): 9 s on 16 vCPUs (Intel Xeon)."]}